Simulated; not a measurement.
{"formula": "Sr2Ag9Zn6", "space_group": "P6/mmm", "property": "electric field gradients and quadrupole couplings", "method": {"name": "r²SCAN", "program": "dft", "known_error": "In our tests on 74 crystals, 83 quadrupole couplings of various elements lay typically 10% from the measured ones, and within 25% four times in five, though small ones can be far off."}, "notes": ["The gradients are for atoms at rest. Vzz is the tensor's principal value of largest size. A coupling is the size of eQVzz/h, for the isotope's tabulated quadrupole moment Q (Stone, IAEA, INDC(NDS)-0833, 2021). A site's number counts its element's sites in the structure's order."], "caution": "Some of these results are doubtful; see the notes after them.", "structure": {"cell": {"a": 5.698, "c": 12.686}, "sites": [["Sr", "2e", 0, 0, 0.1776], ["Ag", "3f", 0.5, 0, 0], ["Ag", "6i", 0.5, 0, 0.3354], ["Zn", "2d", "1/3", "2/3", 0.5], ["Zn", "4h", "1/3", "2/3", 0.1666]], "relaxed_in": "r²SCAN", "starting_structure": "a calculated one from the Alexandria database"}, "values": {"sites": {"Sr": {"Vzz_1e21_V_per_m2": 4.54, "asymmetry": 0.0, "isotope": "87Sr", "quadrupole_coupling_size_MHz": 33.5, "highest_NQR_line_MHz": 5.58}, "Ag1": {"Vzz_1e21_V_per_m2": 8.35, "asymmetry": 0.23}, "Ag2": {"Vzz_1e21_V_per_m2": 8.93, "asymmetry": 0.75}, "Zn1": {"Vzz_1e21_V_per_m2": -5.17, "asymmetry": 0.0, "Vzz_axis": "along c", "isotope": "67Zn", "quadrupole_coupling_size_MHz": 15.2, "highest_NQR_line_MHz": 4.57}, "Zn2": {"Vzz_1e21_V_per_m2": -3.21, "asymmetry": 0.0, "Vzz_axis": "along c", "isotope": "67Zn", "quadrupole_coupling_size_MHz": 9.48, "highest_NQR_line_MHz": 2.84}}}, "ground_state": {"method": "r²SCAN", "program": "dft", "energy_above_hull_meV_per_atom": 103, "magnetic_order": "none"}, "notes_on_the_results": {"notes": ["At Zn1, a coarser mesh of k-points changes the gradient by 6%.", "At Sr, Ag1 and Ag2, a coarser mesh of k-points may change the gradient by up to a quarter, or by 0.04 × 10²¹ V/m² where it is small."]}, "run_times": {"this_property": ["r²SCAN single point with electric field gradients (17 atoms, 605 k-points): 36 s on 16 vCPUs (Intel Xeon).", "r²SCAN single point with electric field gradients (17 atoms, 324 k-points): 66 s on 4 vCPUs (Intel Xeon).", "Together these used 14 vCPU-minutes."]}}